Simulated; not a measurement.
{"formula": "Sm(IO3)3·2H2O", "space_group": "P-1", "property": "surface energy and band edges", "of": {"face": "(0 1 0)", "termination": "half a plane of O, with half a plane of H at 0.83 Å, O at 0.96 Å, 2 H at 1.31 Å, half a plane of O at 1.59 Å and IO at 1.71 Å beneath it as cut"}, "method": {"name": "r²SCAN+rVV10 on a slab, with HSE06 for the band edges that are marked so", "program": "our DFT code", "known_error": "In our tests on ten faces, ionisation energies were on average 0.4 eV off in HSE06 and 0.8 in r²SCAN, and up to 1.1 and 1.7 too low (MgO), and seven faces' affinities 0.3 and 0.4 eV off on average, and up to 0.9 and 1.2; the surface energy is untested."}, "notes": ["Layers, chains or molecules can stay where the learned potential left them, with forces under the limit, so the outer atoms' moves are unsure.", "The cut isn't flat, but goes round some atoms.", "The band edges leave out the 4f levels of Sm, which may really lie in the gap and set the ionisation energy or the affinity.", "The slab is bare and stoichiometric. A learned potential (PET-OMat) chose its cut and starting positions, from which r²SCAN+rVV10 relaxed it, with its middle held. A reconstruction may have been missed.", "The values leave out spin–orbit coupling.", "The remaining notes are on the crystal's structure and ground state.", "Sm is calculated as trivalent, with its 4f electrons held in the core, so their moment and levels are left out. Its PAW file is pslibrary's, regenerated with an added f projector that was set by agreement with VASP.", "Sm's empty 4f level may really lie below the conduction band, and narrow the gap.", "The gap in r²SCAN+rVV10 is usually too narrow, unless a real 4f level lies inside it.", "The ground state's values with spin–orbit coupling are our DFT code's without it, plus the changes that VASP finds in r²SCAN, since our DFT code can't add it with our PAW files that hold 4f electrons in the core."], "values": {"surface_energy_J_per_m2": 0.5, "ionisation_energy_eV": 8.0, "electron_affinity_eV": 3.87, "ionisation_energy_hse06_eV": 8.73, "electron_affinity_hse06_eV": 3.6, "gap_at_face_eV": 4.13, "tensile_surface_stress_averaged_over_directions_N_per_m": -0.2, "outer_atoms_move_out_from_slab_middle_A": {"O": 0.14}}, "structure": {"cell": {"a": 7.064, "b": 7.091, "c": 10.577, "alpha": 93.65, "beta": 104.86, "gamma": 109.51}, "sites": [["Sm", "2i", 0.1215, 0.4122, 0.2905], ["H", "2i", 0.1147, 0.2571, 0.9014], ["H", "2i", 0.1928, 0.0766, 0.8949], ["H", "2i", 0.1831, 0.006, 0.3098], ["H", "2i", 0.2953, 0.0815, 0.2033], ["I", "2i", 0.2838, 0.7319, 0.035], ["I", "2i", 0.2761, 0.3551, 0.6722], ["I", "2i", 0.3097, 0.8557, 0.5708], ["O", "2i", 0.0945, 0.6346, 0.1269], ["O", "2i", 0.0916, 0.8642, 0.629], ["O", "2i", 0.1072, 0.8125, 0.9124], ["O", "2i", 0.1508, 0.7465, 0.3989], ["O", "2i", 0.2281, 0.1218, 0.2656], ["O", "2i", 0.2181, 0.558, 0.7507], ["O", "2i", 0.2359, 0.2235, 0.8953], ["O", "2i", 0.2888, 0.4696, 0.523], ["O", "2i", 0.3991, 0.1194, 0.5458], ["O", "2i", 0.4449, 0.9742, 0.1373], ["O", "2i", 0.4445, 0.5467, 0.2379]], "relaxed_in": "r²SCAN+rVV10", "starting_structure": "a calculated one from the Materials Project", "slab": {"atoms": 114, "thickness_A": 19.8, "surface_cell": {"a": 7.06, "b": 10.58, "gamma": 75.1}}}, "ground_state": {"method": "r²SCAN+rVV10", "program": "our DFT code", "energy_above_hull_meV_per_atom": 0, "magnetic_order_without_4f_moments": "none"}, "notes_on_the_results": {"notes": ["The cut breaks only long contacts and hydrogen bonds, 5.5 H–O (1.74 to 1.80 Å) and 2.8 H···O (2.09 Å) per nm², for the two new faces together."]}, "run_times": {"this_property": ["The learned potential PET-OMat, first guess at the structure, which DFT may not use (38 atoms): 17 s on 4 vCPUs (AMD EPYC).", "The learned potential PET-OMat, screening and relaxations of candidate slabs, 4 runs: from 2.4 min (at most 128 atoms, 1 face) to 19 min (at most 128 atoms, 13 faces) on 16 vCPUs (AMD EPYC), summing to 34 min.", "Our DFT code, r²SCAN+rVV10 relaxation in a fixed cell, 6 runs (cell with vacuum): from 67 s (76 atoms, 6 k-points, 11 steps) to 3.0 min (114 atoms, 9 k-points, 12 steps) on 16 vCPUs (Intel Xeon), summing to 12 min.", "Our DFT code, r²SCAN+rVV10 single point, 11 runs: from 10 s (38 atoms, 24 k-points) to 68 s (114 atoms, 9 k-points, cell with vacuum) on 16 vCPUs (Intel Xeon), summing to 6.8 min.", "Our DFT code, r²SCAN+rVV10 single point with band energies, 4 runs: from 9 s (38 atoms, 18 k-points, bands at 1 k-point) to 2.6 min (114 atoms, 9 k-points, bands at 20 k-points, cell with vacuum) on 16 vCPUs (Intel Xeon), summing to 6.1 min.", "Our DFT code, HSE06 single point with band energies (38 atoms, 18 k-points, bands at 2 k-points): 6.3 min on 16 vCPUs (Intel Xeon).", "Our DFT code, HSE06 single point (76 atoms, 4 k-points, cell with vacuum): 21 min on 32 vCPUs (AMD EPYC).", "Our DFT code, HSE06 single point, unfinished (76 atoms, 4 k-points, cell with vacuum): 6.7 h on 16 vCPUs (Intel Xeon).", "Together these used 136 vCPU-hours.", "These runs were for 3 cuts of its faces together."]}}